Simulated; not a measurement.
{"formula": "K2CaHgSb2", "space_group": "Ibam", "property": "electric field gradients and quadrupole couplings", "method": {"name": "r²SCAN+rVV10", "program": "dft", "known_error": "These runs use's own PAW data, which differ from the ground state's."}, "notes": ["The gradients are for atoms at rest. Vzz is the tensor's principal value of largest size. A coupling is the size of eQVzz/h, for the isotope's tabulated quadrupole moment Q (Stone, IAEA, INDC(NDS)-0833, 2021).", "Spin–orbit coupling is left out, which can move the gradients at and beside Hg and Sb. In our tests it moved some heavy elements' by next to nothing, and Bi's in Bi₂Se₃ by over half.", "We haven't compared a gradient at Hg with measurement, so the known error doesn't cover it.", "The remaining notes are on the crystal's structure and ground state.", "Without spin–orbit coupling, a narrow gap in r²SCAN+rVV10 of a compound of Sb, Te, Hg or Tl can be too wide as well as too narrow."], "caution": "Some of these results are doubtful; see the notes after them.", "values": {"sites": {"K": {"Vzz_1e21_V_per_m2": -1.17, "asymmetry": 0.14, "isotope": "39K", "quadrupole_coupling_size_MHz": 1.71, "highest_NQR_line_MHz": 0.859}, "Ca": {"Vzz_1e21_V_per_m2": -1.27, "asymmetry": 0.91, "isotope": "43Ca", "quadrupole_coupling_size_MHz": 1.25, "highest_NQR_line_MHz": 0.245}, "Hg": {"Vzz_1e21_V_per_m2": -7.32, "asymmetry": 0.88, "Vzz_axis": "along a", "isotope": "201Hg", "quadrupole_coupling_size_MHz": 68.5, "highest_NQR_line_MHz": 38.4}, "Sb": {"Vzz_1e21_V_per_m2": -26.8, "asymmetry": 0.44, "isotope": "121Sb", "quadrupole_coupling_size_MHz": 352, "highest_NQR_line_MHz": 102}}}, "structure": {"cell": {"a": 6.973, "b": 16.344, "c": 7.265}, "sites": [["K", "8j", 0.2291, 0.3252, 0], ["Ca", "4a", 0, 0, 0.25], ["Hg", "4b", 0.5, 0, 0.25], ["Sb", "8j", 0.239, 0.6056, 0]], "relaxed_in": "r²SCAN+rVV10", "starting_structure": "a calculated one from the Alexandria database"}, "ground_state": {"method": "r²SCAN+rVV10", "program": "dft", "energy_above_hull_meV_per_atom": 34, "magnetic_order": "none"}, "notes_on_the_results": {"notes": ["Where the asymmetry is near 1, Vzz's sign and axis say little."]}, "run_times": {"this_property": ["r²SCAN+rVV10 single point with electric field gradients (12 atoms, 120 k-points): 22 s on 4 vCPUs (Intel Xeon)."]}}